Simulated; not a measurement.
{"material": "Au(111) on In₂O₃(11−20) (corundum structure)", "family": "metal films on oxides and halides", "design": {"metal": "Au(111)", "substrate": "rh-In2O3(11-20)"}, "interface": "Au(111) on In₂O₃(11−20) (corundum structure)", "metal_structure": "fcc", "model": "A clean film on a clean face, at 0 K. It is strained to a common cell with at least six of its atoms to a layer, and never to a smaller one or a multiple of that, even where the two lattices match, so it usually meets the face at many different sites. The work of adhesion is the work to part them, or twice the metal's surface energy if that is less. The contact angle follows from it by the Young–Dupré equation.", "method": "r²SCAN+rVV10 with PAW at 450 eV, in the DFT code. The learned potential PET-MAD searched for the face's reconstruction and the film's placing, and DFT relaxed the lowest that it found, with the ceramic's lower half held and the film's outer layers rigid. There is no dipole correction. Each material's crystal and surface energy, and an insulator's band edges, were calculated once beforehand, and aren't among this design's timed runs.", "check_against_measurements": {"summary": "The work of adhesion was compared with published wetting, mostly read at second hand (Harding 1970, Ogino 1973, Li 1992, Gladkikh 2015, and others). Nearly all is of liquid drops, whose works were divided by 0.78, the median ratio of the liquids' measured tensions to the calculated surface energies. On 46 pairs, changes were 0.73 J/m² off, against 0.84 for predicting none, but changes of substrate alone were no better than predicting none, and Fe, Co and Ni on silica came out about 1 J/m² too low. So the least change is supported only for a change of metal. A single contact angle, fitted to all pairs, does better, at 0.60. Pairs that reacted in the laboratory were left out, though some are allowed here, such as Ti on MgO. The angle was not scored, and the height and the barrier are unchecked. Three pairs that were found later, on Y₂O₃ and BaTiO₃, were missed by 0.4 to 0.6 J/m², and leave those figures nearly as they are. Only 16 of the listed crystals were compared, so the rest are unchecked, as are films of Sb, Bi and compounds.", "properties": {"work of adhesion": {"bar": "missed, with an error in a change of 0.73 J/m² where at most 0.45 was allowed, and 73% of signs right where 80% were needed", "least_change_taken_as_resolved": "0.8 J/m²"}}, "failed": {"a work of adhesion's change between two substrates": "an error in a change of 0.68 J/m², against a bar of 0.45 and 0.60 for predicting no change"}}, "warnings": ["A barrier below about 1 eV may be no barrier at all, since r²SCAN's Fermi level stops near its own conduction edge, which lies up to 0.8 eV below HSE06's."], "caution": "Some of these results are doubtful; see the notes after them.", "work_of_adhesion_J_per_m2": 1.12, "work_to_part_J_per_m2": 1.12, "work_to_part_before_sides_relax_J_per_m2": 1.32, "work_to_part_by_PET_MAD_J_per_m2": 0.61, "given_back_as_sides_relax_J_per_m2": {"film": 0.05, "ceramic": 0.15}, "contact_angle_degrees": 95, "metal_surface_energy_J_per_m2": 1.22, "ceramic_surface_energy_mean_of_both_faces_J_per_m2": 1.7, "first_layer_above_highest_ceramic_atom_angstrom": 2.07, "first_layer_to_nearest_ceramic_atom": {"Au–O": {"least_angstrom": 2.26, "mean_angstrom": 2.77, "film_atoms": 18, "film_atoms_near_the_least": 9, "near_means_within_angstrom": 0.35}, "Au–In": {"least_angstrom": 2.73, "mean_angstrom": 3.29, "film_atoms": 18, "film_atoms_near_the_least": 4, "near_means_within_angstrom": 0.35}}, "in_the_top_angstrom_of_a_cell_of_the_bare_face": "3 O and 4 In", "area_angstrom2": 137.9, "film_principal_strains": [0.0566, -0.0038], "angle_as_laid_between_film_shortest_in_plane_bond_and_face_shortest_repeat_degrees": 0.0, "k_mesh": [5, 1, 1], "electron_barrier_with_HSE06_edges_eV": -0.08, "ceramic_HSE06_gap_on_its_mesh_eV": 2.8, "barrier_range_over_the_middle_atoms_eV": 0.65, "barrier_definition": "The bulk's HSE06 conduction edge, lined up on the electrostatic potential at the slab's middle atoms, less the slab's r²SCAN+rVV10 Fermi level. The range is the span of those atoms' line-ups. That span is between single sites of a thin, relaxed slab, and isn't the mean's error. In 173 test designs the innermost atoms alone moved the mean by at most about 0.25 eV.", "bulk_HSE06_and_r2SCAN_edges_seconds_on_16_CPUs": 55, "structure_relaxed_by_PET_MAD": {"cell_angstrom": [[0.397, 5.765, 0.0], [-23.926, 0.0, 0.0], [0.0, 0.0, 27.58]], "elements": ["O", "O", "O", "O", "O", "O", "O", "O", "O", "In", "In", "In", "In", "In", "In", "In", "In", "In", "In", "In", "In", "O", "O", "O", "O", "O", "O", "O", "O", "O", "O", "O", "O", "O", "O", "O", "O", "O", "O", "In", "In", "In", "In", "In", "In", "In", "In", "In", "In", "In", "In", "O", "O", "O", "O", "O", "O", "O", "O", "O", "O", "O", "O", "O", "O", "O", "O", "O", "O", "In", "In", "In", "In", "In", "In", "In", "In", "In", "In", "In", "In", "O", "O", "O", "O", "O", "O", "O", "O", "O", "Au", "Au", "Au", "Au", "Au", "Au", "Au", "Au", "Au", "Au", "Au", "Au", "Au", "Au", "Au", "Au", "Au", "Au", "Au", "Au", "Au", "Au", "Au", "Au", "Au", "Au", "Au", "Au", "Au", "Au", "Au", "Au", "Au", "Au", "Au", "Au", "Au", "Au", "Au", "Au", "Au", "Au", "Au", "Au", "Au", "Au", "Au", "Au", "Au", "Au", "Au", "Au", "Au", "Au", "Au", "Au", "Au", "Au", "Au", "Au", "Au", "Au", "Au", "Au", "Au", "Au", "Au", "Au", "Au", "Au", "Au", "Au"], "positions_angstrom": [[-2.66, 5.707, 5.5], [-10.635, 5.707, 5.5], [-18.61, 5.707, 5.5], [-4.689, 2.638, 5.596], [-12.664, 2.638, 5.596], [-20.64, 2.638, 5.596], [-7.332, 3.884, 5.654], [-15.307, 3.884, 5.654], [-23.282, 3.884, 5.654], [-2.963, 1.767, 6.477], [-10.938, 1.767, 6.477], [-18.914, 1.767, 6.477], [-0.889, 4.919, 6.415], [-8.864, 4.919, 6.415], [-16.84, 4.919, 6.415], [-4.387, 4.58, 6.22], [-12.362, 4.58, 6.22], [-20.338, 4.58, 6.22], [-6.691, 2.103, 6.447], [-14.667, 2.103, 6.447], [-22.642, 2.103, 6.447], [-2.661, 3.71, 7.247], [-10.637, 3.71, 7.247], [-18.612, 3.71, 7.247], [-0.776, 1.328, 6.888], [-8.752, 1.328, 6.888], [-16.727, 1.328, 6.888], [-5.852, 0.238, 7.271], [-13.828, 0.238, 7.271], [-21.803, 0.238, 7.271], [-5.773, 2.942, 8.182], [-13.748, 2.942, 8.182], [-21.724, 2.942, 8.182], [-0.498, 4.892, 8.562], [-8.474, 4.892, 8.562], [-16.449, 4.892, 8.562], [-3.111, 0.86, 8.458], [-11.086, 0.86, 8.458], [-19.062, 0.86, 8.458], [-6.526, 4.527, 9.194], [-14.502, 4.527, 9.194], [-22.477, 4.527, 9.194], [-5.04, 1.238, 9.194], [-13.016, 1.238, 9.194], [-20.991, 1.238, 9.194], [-1.052, 1.238, 9.194], [-9.028, 1.238, 9.194], [-17.003, 1.238, 9.194], [-2.538, 4.527, 9.194], [-10.514, 4.527, 9.194], [-18.489, 4.527, 9.194], [-7.076, 0.891, 9.849], [-15.05, 0.871, 9.853], [-23.029, 0.891, 9.852], [-4.469, 4.884, 9.967], [-12.445, 4.858, 9.963], [-20.42, 4.87, 9.978], [-1.726, 2.867, 10.227], [-9.693, 2.863, 10.228], [-17.682, 2.846, 10.239], [-1.681, 5.644, 11.093], [-9.686, 5.577, 11.118], [-17.659, 5.52, 11.113], [-4.852, 1.944, 11.212], [-12.839, 1.858, 11.239], [-20.823, 1.923, 11.214], [-6.811, 4.393, 11.443], [-14.788, 4.319, 11.429], [-22.756, 4.412, 11.445], [-3.139, 1.142, 12.36], [-11.149, 1.033, 12.416], [-19.117, 1.025, 12.339], [-0.862, 3.802, 11.921], [-8.846, 3.751, 11.962], [-16.821, 3.685, 11.993], [-4.688, 3.912, 11.885], [-12.646, 3.835, 11.845], [-20.634, 3.882, 11.9], [-6.716, 0.798, 11.93], [-14.702, 0.715, 11.94], [-22.67, 0.796, 11.947], [-2.841, 3.262, 12.756], [-10.843, 3.137, 12.782], [-18.839, 3.077, 12.799], [-0.17, 1.992, 12.773], [-8.189, 1.903, 12.772], [-16.244, 1.759, 12.738], [-5.034, -0.036, 12.916], [-13.038, -0.155, 12.933], [-20.976, -0.063, 12.932], [-34.185, 9.197, 15.08], [-28.933, 8.7, 15.073], [-31.472, 10.385, 14.933], [-34.249, 6.28, 15.062], [-23.548, 8.088, 15.005], [-26.2, 9.712, 15.039], [-29.129, 5.793, 15.129], [-31.581, 7.517, 15.021], [-18.36, 8.609, 15.105], [-21.051, 9.698, 15.078], [-23.968, 5.219, 14.932], [-26.314, 6.824, 15.064], [-13.019, 8.1, 15.103], [-15.525, 9.871, 14.9], [-18.259, 5.672, 14.968], [-20.918, 6.805, 15.141], [-13.211, 5.2, 15.121], [-15.702, 7.017, 14.987], [-33.299, 7.656, 17.388], [-28.02, 7.232, 17.39], [-30.604, 8.902, 17.384], [-33.123, 10.526, 17.383], [-22.752, 6.827, 17.372], [-25.275, 8.408, 17.364], [-27.823, 10.102, 17.4], [-30.789, 6.015, 17.358], [-17.4, 6.837, 17.373], [-19.987, 8.249, 17.392], [-22.609, 9.722, 17.387], [-25.505, 5.524, 17.396], [-12.112, 6.467, 17.397], [-14.712, 8.113, 17.394], [-17.202, 9.712, 17.372], [-20.147, 5.332, 17.386], [-11.936, 9.349, 17.401], [-14.891, 5.237, 17.345], [-32.483, 6.128, 19.712], [-27.188, 5.807, 19.712], [-29.736, 7.409, 19.712], [-32.284, 9.01, 19.712], [-21.893, 5.487, 19.712], [-24.441, 7.088, 19.712], [-26.989, 8.69, 19.712], [-29.537, 10.291, 19.712], [-16.598, 5.167, 19.712], [-19.146, 6.768, 19.712], [-21.694, 8.369, 19.712], [-24.242, 9.971, 19.712], [-11.303, 4.847, 19.712], [-13.851, 6.448, 19.712], [-16.399, 8.049, 19.712], [-18.948, 9.65, 19.712], [-11.104, 7.729, 19.712], [-13.653, 9.33, 19.712], [-34.049, 9.117, 22.08], [-28.754, 8.796, 22.08], [-31.302, 10.398, 22.08], [-34.248, 6.234, 22.08], [-23.459, 8.476, 22.08], [-26.007, 10.077, 22.08], [-28.953, 5.914, 22.08], [-31.501, 7.515, 22.08], [-18.164, 8.156, 22.08], [-20.712, 9.757, 22.08], [-23.658, 5.594, 22.08], [-26.206, 7.195, 22.08], [-12.869, 7.836, 22.08], [-15.418, 9.437, 22.08], [-18.363, 5.274, 22.08], [-20.911, 6.875, 22.08], [-13.068, 4.953, 22.08], [-15.616, 6.555, 22.08]]}, "structure_relaxed_by_DFT": {"cell_angstrom": [[0.397, 5.765, 0.0], [-23.926, 0.0, 0.0], [0.0, 0.0, 27.58]], "elements": ["O", "O", "O", "O", "O", "O", "O", "O", "O", "In", "In", "In", "In", "In", "In", "In", "In", "In", "In", "In", "In", "O", "O", "O", "O", "O", "O", "O", "O", "O", "O", "O", "O", "O", "O", "O", "O", "O", "O", "In", "In", "In", "In", "In", "In", "In", "In", "In", "In", "In", "In", "O", "O", "O", "O", "O", "O", "O", "O", "O", "O", "O", "O", "O", "O", "O", "O", "O", "O", "In", "In", "In", "In", "In", "In", "In", "In", "In", "In", "In", "In", "O", "O", "O", "O", "O", "O", "O", "O", "O", "Au", "Au", "Au", "Au", "Au", "Au", "Au", "Au", "Au", "Au", "Au", "Au", "Au", "Au", "Au", "Au", "Au", "Au", "Au", "Au", "Au", "Au", "Au", "Au", "Au", "Au", "Au", "Au", "Au", "Au", "Au", "Au", "Au", "Au", "Au", "Au", "Au", "Au", "Au", "Au", "Au", "Au", "Au", "Au", "Au", "Au", "Au", "Au", "Au", "Au", "Au", "Au", "Au", "Au", "Au", "Au", "Au", "Au", "Au", "Au", "Au", "Au", "Au", "Au", "Au", "Au", "Au", "Au", "Au", "Au", "Au", "Au"], "positions_angstrom": [[-2.66, 5.707, 5.5], [-10.635, 5.707, 5.5], [-18.61, 5.707, 5.5], [-4.689, 2.638, 5.596], [-12.664, 2.638, 5.596], [-20.64, 2.638, 5.596], [-7.332, 3.884, 5.654], [-15.307, 3.884, 5.654], [-23.282, 3.884, 5.654], [-2.963, 1.767, 6.477], [-10.938, 1.767, 6.477], [-18.914, 1.767, 6.477], [-0.889, 4.919, 6.415], [-8.864, 4.919, 6.415], [-16.84, 4.919, 6.415], [-4.387, 4.58, 6.22], [-12.362, 4.58, 6.22], [-20.338, 4.58, 6.22], [-6.691, 2.103, 6.447], [-14.667, 2.103, 6.447], [-22.642, 2.103, 6.447], [-2.661, 3.71, 7.247], [-10.637, 3.71, 7.247], [-18.612, 3.71, 7.247], [-0.776, 1.328, 6.888], [-8.752, 1.328, 6.888], [-16.727, 1.328, 6.888], [-5.852, 0.238, 7.271], [-13.828, 0.238, 7.271], [-21.803, 0.238, 7.271], [-5.773, 2.942, 8.182], [-13.748, 2.942, 8.182], [-21.724, 2.942, 8.182], [-0.498, 4.892, 8.562], [-8.474, 4.892, 8.562], [-16.449, 4.892, 8.562], [-3.111, 0.86, 8.458], [-11.086, 0.86, 8.458], [-19.062, 0.86, 8.458], [-6.526, 4.527, 9.194], [-14.502, 4.527, 9.194], [-22.477, 4.527, 9.194], [-5.04, 1.238, 9.194], [-13.016, 1.238, 9.194], [-20.991, 1.238, 9.194], [-1.052, 1.238, 9.194], [-9.028, 1.238, 9.194], [-17.003, 1.238, 9.194], [-2.538, 4.527, 9.194], [-10.514, 4.527, 9.194], [-18.489, 4.527, 9.194], [-7.073, 0.89, 9.833], [-15.048, 0.872, 9.837], [-23.027, 0.889, 9.841], [-4.469, 4.879, 9.959], [-12.447, 4.855, 9.952], [-20.422, 4.863, 9.963], [-1.709, 2.874, 10.211], [-9.685, 2.868, 10.209], [-17.677, 2.852, 10.218], [-1.676, 5.654, 11.051], [-9.68, 5.594, 11.069], [-17.659, 5.54, 11.066], [-4.856, 1.953, 11.192], [-12.842, 1.871, 11.22], [-20.825, 1.92, 11.201], [-6.82, 4.395, 11.433], [-14.8, 4.326, 11.42], [-22.761, 4.406, 11.432], [-3.139, 1.144, 12.329], [-11.139, 1.049, 12.379], [-19.108, 1.033, 12.32], [-0.866, 3.814, 11.926], [-8.855, 3.765, 11.955], [-16.835, 3.705, 11.984], [-4.707, 3.914, 11.895], [-12.67, 3.846, 11.854], [-20.647, 3.88, 11.893], [-6.723, 0.807, 11.923], [-14.712, 0.734, 11.933], [-22.678, 0.793, 11.945], [-2.839, 3.269, 12.72], [-10.842, 3.158, 12.741], [-18.839, 3.094, 12.758], [-0.187, 1.985, 12.748], [-8.225, 1.892, 12.728], [-16.285, 1.757, 12.688], [-5.032, -0.019, 12.894], [-13.042, -0.127, 12.916], [-20.981, -0.062, 12.92], [-34.185, 9.179, 15.033], [-28.925, 8.688, 15.007], [-31.485, 10.398, 14.876], [-34.264, 6.264, 15.024], [-23.507, 8.097, 14.969], [-26.215, 9.728, 14.986], [-29.177, 5.789, 15.091], [-31.577, 7.539, 14.985], [-18.366, 8.598, 15.064], [-21.037, 9.786, 15.027], [-24.002, 5.222, 14.848], [-26.341, 6.836, 15.035], [-13.013, 8.078, 15.037], [-15.544, 9.871, 14.849], [-18.27, 5.66, 14.914], [-20.867, 6.9, 15.094], [-13.249, 5.172, 15.079], [-15.696, 7.019, 14.942], [-33.302, 7.649, 17.309], [-28.027, 7.243, 17.31], [-30.605, 8.906, 17.293], [-33.116, 10.51, 17.31], [-22.747, 6.793, 17.28], [-25.274, 8.398, 17.276], [-27.813, 10.109, 17.317], [-30.8, 6.015, 17.298], [-17.405, 6.839, 17.288], [-19.987, 8.274, 17.33], [-22.631, 9.704, 17.28], [-25.499, 5.514, 17.313], [-12.11, 6.454, 17.307], [-14.71, 8.092, 17.306], [-17.187, 9.711, 17.296], [-20.126, 5.343, 17.292], [-11.934, 9.335, 17.318], [-14.902, 5.215, 17.282], [-32.475, 6.124, 19.578], [-27.18, 5.804, 19.578], [-29.728, 7.405, 19.578], [-32.276, 9.006, 19.578], [-21.885, 5.483, 19.578], [-24.433, 7.085, 19.578], [-26.981, 8.686, 19.578], [-29.53, 10.287, 19.578], [-16.59, 5.163, 19.578], [-19.138, 6.764, 19.578], [-21.686, 8.366, 19.578], [-24.235, 9.967, 19.578], [-11.295, 4.843, 19.578], [-13.843, 6.444, 19.578], [-16.392, 8.045, 19.578], [-18.94, 9.647, 19.578], [-11.097, 7.725, 19.578], [-13.645, 9.326, 19.578], [-34.041, 9.113, 21.946], [-28.746, 8.793, 21.946], [-31.294, 10.394, 21.946], [-34.24, 6.231, 21.946], [-23.451, 8.472, 21.946], [-26.0, 10.074, 21.946], [-28.945, 5.91, 21.946], [-31.493, 7.512, 21.946], [-18.156, 8.152, 21.946], [-20.705, 9.753, 21.946], [-23.65, 5.59, 21.946], [-26.198, 7.191, 21.946], [-12.862, 7.832, 21.946], [-15.41, 9.433, 21.946], [-18.355, 5.27, 21.946], [-20.903, 6.871, 21.946], [-13.06, 4.95, 21.946], [-15.608, 6.551, 21.946]]}, "notes_on_the_results": {"known_limit": "The work to part is the strained film's, while the metal's surface energy is the unstrained one. The contact angle, the cap on the work of adhesion and any interface energy therefore mix the two, and may be biased where the strain changes the film's area by over 5%, as it does in this cell. The size of that bias wasn't calculated. The size of a negative barrier is unsure. Such a value says only that this method finds no barrier, with r²SCAN+rVV10's Fermi level above even HSE06's bulk conduction edge. Electrons can then enter the ceramic and bend its bands over 1 to 3 nm, so the value depends on the depth at which it's read, which here is the middle of a thin slab. On TiO₂ and titanates, and less so on NaTaO₃ and WO₃, a negative value may come more from the line-up than from bending, as it depends on which atoms place the edge. Which atoms place the edge correctly wasn't established."}, "run_times": ["search of a film's placings with PET-MAD (162 atoms): 85 s on 16 vCPUs (AMD EPYC).", "r²SCAN+rVV10 relaxation of a slab, 5 runs (72 to 162 atoms): 64 to 389 s each on 16 vCPUs (AMD EPYC, Intel Xeon).", "r²SCAN+rVV10 levels of a slab (162 atoms): 142 s on 16 vCPUs (AMD EPYC)."]}